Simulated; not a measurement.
{"formula": "Ba3(BO3)2", "space_group": "C2/m", "property": "effective masses", "method": {"name": "r²SCAN without spin–orbit coupling or phonons, as the bare bands' conductivity masses, averaged over each edge's carriers at 300 K", "program": "The DFT code and BoltzTraP2 26.3.1", "known_error": "In our tests against HSE06 with spin–orbit coupling, r²SCAN's mean masses were 8% off for the electrons of 12 semiconductors and 13% off for the holes of nine, which were mostly too light."}, "notes": ["A carrier's mass is the harmonic mean over directions.", "The distance to the next band is the least at one k-point, among the states within 0.1 eV of the edge.", "The remaining notes are on the crystal's structure and ground state.", "The gap in r²SCAN is typically 20 to 30% too narrow, by our tests."], "caution": "The crystal's structure or ground state is in some doubt; see the notes after the results.", "structure": {"cell": {"a": 9.878, "b": 5.462, "c": 7.24, "beta": 117.85}, "sites": [["Ba", "2a", 0, 0, 0], ["Ba", "4i", 0.1989, 0, 0.6708], ["B", "4i", 0.4614, 0, 0.2697], ["O", "4i", 0.3037, 0, 0.1667], ["O", "8j", 0.0433, 0.2816, 0.317]], "relaxed_in": "r²SCAN", "starting_structure": "a calculated one from the Alexandria database"}, "values": {"electron_mass_mₑ": 0.67, "electron_masses_by_direction_mₑ": {"at 21° from the normal to the ab plane": 0.51, "along b": 0.67, "at 5° from [10−1]": 0.96}, "electron_density_of_states_mass_mₑ": 0.68, "effective_density_of_conduction_states_at_300_K_per_cm3": 1.4e+19, "conduction_bottom_at": "Γ", "distance_to_the_next_conduction_band_eV": 1.41, "hole_mass_mₑ": 2.5, "hole_masses_by_direction_mₑ": {"along b": 1.3, "at 12° from a": 3.1, "at 12° from the normal to the ab plane": 13}, "hole_density_of_states_mass_mₑ": 3.1, "effective_density_of_valence_states_at_300_K_per_cm3": 1.3e+20, "valence_top_at": "Γ", "distance_to_the_next_valence_band_eV": 0.13}, "ground_state": {"method": "r²SCAN", "program": "dft", "energy_above_hull_meV_per_atom": 32, "magnetic_order": "none"}, "notes_on_the_results": {"notes": ["The remaining notes are on the crystal's structure and ground state.", "The crystal lies 32 meV per atom above another structure of this formula, one from our own calculations in space group C2/c."]}, "run_times": {"this_property": ["r²SCAN single point with band energies (11 atoms, 60 k-points, bands at 86 k-points): 15 s on 4 vCPUs (AMD EPYC).", "r²SCAN single point with band energies, 4 runs (11 atoms, 60 k-points): from 8 s (bands at 252 k-points) to 13 s (bands at 284 k-points) on 16 vCPUs (AMD EPYC), summing to 42 s.", "BoltzTraP2, band interpolation and Boltzmann transport (11 atoms, 3 bands, 598 irreducible k-points): 7 s on 4 vCPUs (AMD EPYC).", "Together these used 13 vCPU-minutes."]}}